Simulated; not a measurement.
{"formula": "Dy3CuGeS7", "space_group": "P6_3", "property": "electric field gradients and quadrupole couplings", "method": {"name": "r²SCAN", "program": "our DFT code", "known_error": "In our tests on 74 crystals, 83 quadrupole couplings of various elements lay typically 10% from the measured ones, and within 25% four times in five, though small ones can be far off."}, "notes": ["The gradients are for atoms at rest. Vzz is the tensor's principal value of largest size. A coupling is the size of eQVzz/h, for the isotope's tabulated quadrupole moment Q (Stone, IAEA, INDC(NDS)-0833, 2021). A site's number counts its element's sites in the structure's order.", "Any hyperfine field from the 4f moments of Dy is left out.", "The remaining notes are on the crystal's structure and ground state.", "Dy is calculated as trivalent, with its 4f electrons held in the core, so their moment and levels are left out. Its PAW file is pslibrary's, regenerated with an added f projector that was set by agreement with VASP.", "r²SCAN puts Cu's and Ag's filled d levels too high, so such a compound's gap is typically 0.6 to 1.1 eV too narrow, and can close."], "values": {"sites": {"Dy": {"Vzz_1e21_V_per_m2": null}, "Cu": {"Vzz_1e21_V_per_m2": 9.23, "asymmetry": 0.0, "Vzz_axis": "along c", "isotope": "63Cu", "quadrupole_coupling_size_MHz": 49.1, "highest_NQR_line_MHz": 24.5}, "Ge": {"Vzz_1e21_V_per_m2": -1.92, "asymmetry": 0.0, "isotope": "73Ge", "quadrupole_coupling_size_MHz": 9.12, "highest_NQR_line_MHz": 1.52}, "S1": {"Vzz_1e21_V_per_m2": 13.7, "asymmetry": 0.0, "isotope": "33S", "quadrupole_coupling_size_MHz": 23.0, "highest_NQR_line_MHz": 11.5}, "S2": {"Vzz_1e21_V_per_m2": 2.75, "asymmetry": 0.78, "isotope": "33S", "quadrupole_coupling_size_MHz": 4.62, "highest_NQR_line_MHz": 2.53}, "S3": {"Vzz_1e21_V_per_m2": 13.2, "asymmetry": 0.1, "isotope": "33S", "quadrupole_coupling_size_MHz": 22.1, "highest_NQR_line_MHz": 11.1}}}, "structure": {"cell": {"a": 9.822, "c": 5.837}, "sites": [["Dy", "6c", 0.1357, 0.3582, 0], ["Cu", "2a", 0, 0, 0.0665], ["Ge", "2b", "1/3", "2/3", 0.4181], ["S", "2b", "1/3", "2/3", 0.7933], ["S", "6c", 0.1013, 0.2586, 0.5451], ["S", "6c", 0.0982, 0.577, 0.2587]], "relaxed_in": "r²SCAN", "starting_structure": "a calculated one from the Materials Project"}, "ground_state": {"method": "r²SCAN", "program": "our DFT code", "energy_above_hull_meV_per_atom": 0, "magnetic_order_without_4f_moments": "none"}, "notes_on_the_results": {"notes": ["In 10²¹ V/m², Vzz comes out as −11.1 (asymmetry 0.68) at Dy. That isn't given as a value, since the 4f electrons are frozen as a round shell, which leaves out their own gradient.", "By Löwdin's projections, Cu's d orbitals hold 9.74 electrons, and dxy + dx²−y² − (dxz + dyz)/2 − dz² is −0.10, with z along the axis of Vzz. These counts move charge from anions to cations, so they compare only between sites with like neighbours, and to about 0.03 electron. A positive imbalance makes Vzz more positive, but uneven p orbitals, which aren't counted, often outweigh it."]}, "run_times": {"this_property": ["Our DFT code, r²SCAN single point with electric field gradients (24 atoms, 112 k-points): 14 s on 16 vCPUs (AMD EPYC).", "Our DFT code, r²SCAN single point (24 atoms, 112 k-points): 22 s on 16 vCPUs (AMD EPYC).", "Together these used 9.6 vCPU-minutes."]}}